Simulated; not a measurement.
{"formula": "Ti6Pt5Ga", "space_group": "C2/m", "property": "relaxed structure and formation energy", "method": {"name": "r²SCAN", "program": "dft", "known_error": "On alloys and other crystals with few anions or none in our tests, it missed measured formation enthalpies by 0.05 eV per atom and volumes by 1.5% on average. Its competing phases and elements may have used any of our builds. Put on one zero, their energies agreed within 0.13 meV per atom in nine of ten, but about one magnetic run in fifty ended in another state."}, "notes": ["A learned potential took the relaxation's first steps, and DFT finished it. No distortion of lower symmetry was looked for, except any that an order of spins or orbitals brings, so the crystal may be unstable against one.", "The values with spin–orbit coupling rest on a further run, with no atom moved and the spins started along c. All the others leave it out.", "The hull is built from a list of measured and predicted phases of these elements, in the same method. Most of those were relaxed by a learned potential and then loosely by DFT, which in a few left the potential's cell as it was.", "In our tests the cohesive energies of 22 transition metals missed by 0.4 eV per atom on average, and a compound carries its elements' errors in proportion.", "The states at the Fermi level are averaged over about 0.1 eV.", "A label such as Ti1 counts that element's sites, in the structure's order.", "The formation energy is relative to ω-Ti (lower in r²SCAN than its usual form), fcc Pt and α-Ga.", "Our list of phases has no other structure of this formula, so none was compared.", "r²SCAN can give a metal moments that are too large, or that the real one lacks, and can choose the wrong order."], "values": {"formation_energy_eV_per_atom": -0.913, "energy_above_hull_meV_per_atom": 22, "cohesive_energy_eV_per_atom": 5.86, "band_gap_eV": 0.0, "states_at_fermi_level_per_eV_per_atom": 0.59, "unenhanced_sommerfeld_coefficient_mJ_per_K2_per_mol_of_atoms": 1.39, "density_g_per_cm3": 11.96, "volume_Å3_per_atom": 15.41, "magnetic_order": "antiferromagnetic", "kind_of_order_is_decided_in_this_method": true, "net_moment_μB_per_formula_unit": 0.0, "formation_energy_with_spin_orbit_eV_per_atom": -0.908, "band_gap_with_spin_orbit_eV": 0.0, "states_at_fermi_level_with_spin_orbit_per_eV_per_atom": 0.6, "dimensions_of_bonding": 3, "is_polar": false, "nearest_neighbours_Å": {"Ti–Pt": 2.77, "Ti–Ga": 2.79}, "neighbours": {"Ti1": "6 Pt (4 at 2.77 and 2 at 2.78 Å), 4 Ti (1 at 2.79, 2 at 2.82 and 1 at 2.83 Å) and 2 Ga at 2.79 Å [cuboctahedron]", "Ti2": "7 Pt at 2.78 to 2.81 Å, 4 Ti at 2.79 to 2.82 Å and 1 Ga at 2.81 Å [cuboctahedron]", "Pt1": "8 Ti (4 at 2.78 and 4 at 2.81 Å), 2 Pt at 2.78 Å and 2 Ga at 2.81 Å [cuboctahedron]", "Pt2": "8 Ti (2 at 2.77, 4 at 2.78 and 2 at 2.79 Å) and 4 Pt (1 at 2.78, 2 at 2.81 and 1 at 2.85 Å) [cuboctahedron]", "Pt3": "8 Ti (2 at 2.77, 4 at 2.78 and 2 at 2.80 Å), 1 Ga at 2.79 Å and 3 Pt (2 at 2.81 and 1 at 2.85 Å) [cuboctahedron]", "Ga": "8 Ti (4 at 2.79 and 4 at 2.81 Å) and 4 Pt (2 at 2.79 and 2 at 2.81 Å) [cuboctahedron]"}, "lowest_mixture_of_other_formulas": [{"formula": "TiPt", "space_group": "P2_1/m", "share_of_atoms": 0.417, "formation_energy_eV_per_atom": -1.005, "structure_is_by_analogy": true}, {"formula": "Ti5Pt3", "space_group": "P-4m2", "share_of_atoms": 0.333, "formation_energy_eV_per_atom": -0.866, "structure_is_by_analogy": true}, {"formula": "TiPtGa", "space_group": "P-62c", "share_of_atoms": 0.25, "formation_energy_eV_per_atom": -0.909, "structure_is_by_analogy": true}], "energy_above_that_mixture_meV_per_atom": 22}, "structure": {"cell": {"a": 13.69, "b": 5.615, "c": 4.813, "beta": 90.96}, "sites": [["Ti", "4g", 0, 0.2484, 0], ["Ti", "8j", 0.1684, 0.2495, 0.6689], ["Pt", "2c", 0, 0, 0.5], ["Pt", "4i", 0.165, 0, 0.1692], ["Pt", "4i", 0.335, 0, 0.8338], ["Ga", "2d", 0, 0.5, 0.5]], "relaxed_in": "r²SCAN", "before_relaxation": {"source": "a calculated one from the Alexandria database", "space_group": "C2/m", "cell": {"a": 13.745, "b": 5.618, "c": 4.834, "beta": 90.82}, "sites": [["Ti", "4g", 0, 0.2485, 0], ["Ti", "8j", 0.1679, 0.2492, 0.67], ["Pt", "2c", 0, 0, 0.5], ["Pt", "4i", 0.1656, 0, 0.1708], ["Pt", "4i", 0.3355, 0, 0.833], ["Ga", "2d", 0, 0.5, 0.5]]}}, "run_times": {"relaxation_and_ground_state": ["The learned potential PET-MAD, first guess at the structure, which DFT may not use (12 atoms): 13 s on 4 vCPUs (AMD EPYC).", "r²SCAN single point, 2 runs (12 atoms): 15 s (192 k-points, light settings) and 16 s (48 k-points, spin-polarised) on 4 vCPUs (AMD EPYC).", "r²SCAN single point, 28 runs (spin-polarised): from 10 s (12 atoms, 200 k-points, light settings) to 87 s (12 atoms, 192 k-points, light settings) on 16 vCPUs (AMD EPYC), summing to 15 min.", "r²SCAN relaxation, 2 runs (spin-polarised): 22 s (12 atoms, 200 k-points, 5 steps) and 85 s (24 atoms, 288 k-points, 4 steps) on 16 vCPUs (AMD EPYC).", "r²SCAN single point, 3 runs (spin-polarised, light settings): from 59 s (24 atoms, 100 k-points) to 86 s (12 atoms, 192 k-points) on 16 vCPUs (AMD EPYC), summing to 3.8 min.", "r²SCAN single point with band energies (24 atoms, 288 k-points, bands at 164 k-points, spin-polarised): 2.5 min on 16 vCPUs (AMD EPYC).", "r²SCAN single point with density of states (24 atoms, 45 k-points, 360-point k-mesh for the density of states, spin-polarised): 48 s on 16 vCPUs (AMD EPYC).", "r²SCAN+SOC single point with density of states (24 atoms, 45 k-points, 360-point k-mesh for the density of states): 2.8 min on 16 vCPUs (AMD EPYC).", "Together these used 7.1 vCPU-hours."]}}